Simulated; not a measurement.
{"formula": "SrMgF4", "space_group": "P2_1", "property": "Bader charges", "method": {"name": "r²SCAN, with Bader's analysis of the density", "program": "our DFT code", "known_error": "In our tests on over 100 crystals, our DFT code's and VASP's mean charges of an element differed by 0.01 e in the median, and by about 0.3 e at most, in perchlorates, where our DFT code's match a calculation with all the electrons."}, "notes": ["A Bader charge is not an oxidation state: in a salt it's usually smaller, and in an alloy it also counts how the atoms share the space.", "Our own script averages the atoms' charges, and gives any maximum of the density on a bond between two like atoms of a non-metal or metalloid to those atoms.", "The remaining notes are on the crystal's structure and ground state.", "The gap of a halide in r²SCAN is typically 25 to 35% too narrow, by our tests."], "values": {"mean_charges_e": {"Sr": 1.74, "Mg": 1.79, "F": -0.88}, "mean_basin_volumes_Å3": {"Sr": 16.4, "Mg": 4.4, "F": 14.6}}, "structure": {"cell": {"a": 7.473, "b": 16.888, "c": 7.801, "beta": 105}, "sites": [["Sr", "2a", 0.1576, 0, 0.1632], ["Sr", "2a", 0.1521, 0.67, 0.6604], ["Sr", "2a", 0.1681, 0.3349, 0.6652], ["Sr", "2a", 0.1821, 0.6799, 0.1679], ["Sr", "2a", 0.2151, 0.0187, 0.683], ["Sr", "2a", 0.2318, 0.3542, 0.1828], ["Mg", "2a", 0.3263, 0.8596, 0.4563], ["Mg", "2a", 0.3262, 0.8571, 0.9559], ["Mg", "2a", 0.3319, 0.1936, 0.9598], ["Mg", "2a", 0.3387, 0.1927, 0.4557], ["Mg", "2a", 0.3383, 0.5245, 0.4621], ["Mg", "2a", 0.3428, 0.5251, 0.9584], ["F", "2a", 0.0892, 0.9198, 0.8712], ["F", "2a", 0.0958, 0.5839, 0.3864], ["F", "2a", 0.0984, 0.9248, 0.4287], ["F", "2a", 0.1006, 0.2591, 0.9276], ["F", "2a", 0.113, 0.2598, 0.3744], ["F", "2a", 0.1118, 0.5888, 0.9134], ["F", "2a", 0.16, 0.7656, 0.4276], ["F", "2a", 0.171, 0.1002, 0.4007], ["F", "2a", 0.172, 0.4334, 0.9029], ["F", "2a", 0.177, 0.0989, 0.9388], ["F", "2a", 0.2124, 0.4256, 0.446], ["F", "2a", 0.2091, 0.756, 0.9098], ["F", "2a", 0.275, 0.1906, 0.6921], ["F", "2a", 0.2763, 0.859, 0.1942], ["F", "2a", 0.3372, 0.5467, 0.7099], ["F", "2a", 0.3495, 0.507, 0.2118], ["F", "2a", 0.3821, 0.8705, 0.7192], ["F", "2a", 0.3841, 0.2072, 0.2193], ["F", "2a", 0.4206, 0.9723, 0.4557], ["F", "2a", 0.4237, 0.9681, 0.0051], ["F", "2a", 0.4312, 0.3054, 0.9497], ["F", "2a", 0.4344, 0.634, 0.4464], ["F", "2a", 0.4515, 0.2982, 0.5249], ["F", "2a", 0.4521, 0.63, 0.0381]], "relaxed_in": "r²SCAN", "starting_structure": "a measured one from the Crystallography Open Database"}, "ground_state": {"method": "r²SCAN", "program": "our DFT code", "energy_above_hull_meV_per_atom": 16, "magnetic_order": "none"}, "run_times": {"this_property": ["Our DFT code, r²SCAN single point with Bader charges (72 atoms, 48 k-points): 84 s on 16 vCPUs (AMD EPYC)."]}}